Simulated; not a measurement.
{"formula": "HfNi4Rh", "space_group": "F-43m", "property": "magnetocrystalline anisotropy and orbital moments", "method": {"name": "r²SCAN with spin–orbit coupling, by second variation with a local stand-in for r²SCAN's exchange–correlation kernel in the spins' response", "program": "dft", "known_error": "We haven't tested its orbital moments against measurements."}, "notes": ["Orbital moments are means over a site's atoms, within atomic spheres, in second variation, and positive where parallel to the atom's spin.", "The finest k-mesh has 512 points, with 53 empty bands and a smearing of 0.1 eV.", "The remaining notes are on the crystal's structure and ground state.", "The magnetic orders were compared without spin–orbit coupling, which is strong on Rh, and can change which is lowest."], "caution": "The crystal's structure or ground state is in some doubt; see the notes after the results.", "structure": {"cell": {"a": 6.685}, "sites": [["Hf", "4a", 0, 0, 0], ["Ni", "16e", 0.6236, 0.6236, 0.6236], ["Rh", "4c", 0.25, 0.25, 0.25]], "relaxed_in": "r²SCAN", "starting_structure": "a calculated one from the Alexandria database"}, "values": {"anisotropy_constant_MJ_per_m3": null, "spin_magnetisation_T": 0.29, "orbital_moments_μB": {"spins along a": {"Hf": -0.007, "Ni": 0.026, "Rh": 0.042}}}, "ground_state": {"method": "r²SCAN", "program": "dft", "energy_above_hull_meV_per_atom": 11, "magnetic_order": "ferromagnetic"}, "notes_on_the_results": {"notes": ["Spin–orbit coupling is added to the collinear state by second variation. In r²SCAN the spin moments within atomic spheres are Hf −0.12, Ni 0.46, Rh 0.43 μB.", "The crystal and its order are cubic, so to second order in the coupling no direction is favoured. The fourth-order constant that is left isn't calculated. In a metal it is usually some hundredths of a MJ/m³, but can be much more where an atom has a large orbital moment.", "The remaining notes are on the crystal's structure and ground state.", "DFT often gives a metal weak moments that the real one lacks, so this one's may not be real."]}, "run_times": {"this_property": ["r²SCAN single point with force-theorem magnetic anisotropy (6 atoms, 8×8×8 k-mesh, spin-polarised): 43 s on 4 vCPUs (AMD EPYC)."]}}